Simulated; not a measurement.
{"title": "Selective deposition: binding and first reactions of SiH₃Cl [chlorosilane] on Si₀.₅Ge₀.₅(100)-(2×1), with one Cl on each dimer atom", "notation": "A star marks what is bound to the surface.", "series": [{"series": "Selective deposition: SiH₃Cl [chlorosilane] on each surface", "what_changes": "the surface"}, {"series": "Selective deposition: each precursor on Si₀.₅Ge₀.₅(100)-(2×1), with one Cl on each dimer atom", "what_changes": "the precursor"}], "method": {"slab": "The slab was cut from the bulk crystal, with 7 atomic layers and an H-capped back. The lowest 2 layers and their H are held. For this record DFT relaxed all but the 32 held atoms of the slab's 80 (Ge₂₈Si₂₈H₁₆Cl₈), in a periodic cell of 11.07 by 11.07 Å at 90° (1.22 nm²) that is 30 Å high.", "dft": "Plane-wave PAW DFT, with a cutoff of 510 eV (around which the plane waves fade out), a 2×2 mesh of k-points shifted from Γ by 0.5 and 0.5 of a step, Gaussian smearing of 0.01 eV and a dipole correction. Each gas is one molecule in a box, at the same cutoff. Structures were converged on r²SCAN+rVV10's own forces, to 0.03 eV/Å unless a doubt says otherwise, by our optimiser, in which a learned potential only chooses the next point. Each energy is then a single point with a search for lower electronic states, magnetic ones included. The values in HSE06-D3(BJ), optB88-vdW, rev-vdW-DF2 and ωB97M-V are such single points on r²SCAN+rVV10's structures, and not those methods' own minima or saddles.", "search_for_poses": "Poses of the whole molecule were proposed by the learned potential PET-MAD-S 1.6.0 and another learned potential, from 208 starts and by brief heating. DFT relaxed 7 of the lowest. The bound state is the lowest that stayed whole, of those and of the reactions' own starts, and a lower one may exist.", "search_for_reactions": "The sorts of reaction were chosen by rule, from the molecule's groups and the face's sites. Each was searched with the potential PET-MAD (PET-MAD-S 1.6, learned from r²SCAN without spin), with D3(BJ) added, from many docked starts at a few sites of each kind and from the lowest poses, by climbing from half-made bonds and by driving them. A second search with a learned potential proposed further paths. DFT followed the likeliest paths of the likeliest sorts, going by their tops and by how firmly their products are held. A product is its own path's, and a lower one may lie at another site. A saddle has a negative curvature in DFT, and was followed down on both sides. No barrier was searched for between the gas, the bound state and a path's own start. A lower path, or another reaction altogether, may exist.", "warnings": "The optimiser's points go through the program's interface for dynamics, which can warn of a trajectory's energy whenever the search jumps to an unrelated structure. A real change of electronic state at a given structure shows against its single point, and is then listed as a doubt.", "states": "All of these are r²SCAN+rVV10's, unless a key names another method. An atom's number is its place in the cell, and a bonded neighbour is any atom within about 1.3 times the sum of the covalent radii, which at a saddle can be a mere contact. Energies count from the surface before the step, with any arriving gas far away. An imaginary wavenumber is from DFT's curvature along a direction that the optimiser's model gave, so its size is a lower limit. Bader's charges are left out where their basins were doubtful, and on a slab with covalent bonds between like atoms, where their signs can mislead. Löwdin's are on another scale, and are too positive by the electrons that their orbitals miss, as their mean shows. A slab's gap and edges are those of the whole thin slab at its k-points, surface states and underside included, so they aren't the material's own. Those points omit Γ, so they can overstate even the slab's gap, and serve only to compare states. Where a molecule has no bound empty level, its LUMO is a state of its box. The dipole is the whole cell's, and is positive where its positive end is on top. Lists of vibrations hold the other atoms still, and so can give a smaller imaginary one. Positions are those of the molecule and the atoms that hold it, with the vacuum along +z."}, "known_errors": ["This method's transition states missed our check against measurements: r²SCAN+rVV10 put 18 of 19, mostly of small molecules on silicon and metals, lower against the gas than experiments do, and was off by 0.38 eV on average (76% of their mean size, or 3.7 decades in a rate at 250 °C), and rev-vdW-DF2 by 0.30 eV (59%). A second check judged r²SCAN+rVV10's mean errors by pass marks that we fixed beforehand. Its measurements are mostly of small molecules, and its desorptions mostly of weakly bound ones, near 200 K. The 55 free-energy barriers to desorption from metals were 22% off, mostly too high, which passes, but is no better than guessing one value for all (rev-vdW-DF2 was 30% off, mostly too low, and misses). Without Au and Ag r²SCAN+rVV10's error is 32%, which would miss. The 31 on bare oxides and graphite were 18% off, which passes (rev-vdW-DF2 was 29% off, and misses). The 20 prefactors of desorption were 1.5 decades off, mostly too high, which only just passes, but is no better than guessing one value for all. The 16 free-energy barriers to a first reaction on metals were 26% off, mostly too low, which misses (rev-vdW-DF2 was 26% off, mostly too low, and misses). The 14 free-energy barriers to a layer's decomposition on metals were 51% off, mostly too high, which misses, and is no better than guessing one value for all (rev-vdW-DF2 was 50% off, and misses). The worst was four times too high, in a perfect layer that left its fragments no free site, and 3 more layers gave no value. The 10 chances that a precursor reacts at a collision were 4.2 decades off, too high in 8, which misses, and is no better than guessing one value for all (rev-vdW-DF2 was 4.0 decades off, too high in 8, and misses). About half of those references are our estimates from the dose that saturates a face, whereas the calculation is for its best site. The 12 chances that H₂ or CH₄ reacts at a collision with a metal were 1.6 decades off, too high in 12, which passes (rev-vdW-DF2 was 1.0 decades off, too high in 10, and passes). The 43 full layers' densities were 27% off, which misses. On metals the outcome was right for 42 of 43 molecules that react on heating, and 18 of 27 that leave whole, which misses. Another 5 of its slowest cases hadn't ended. No rate was checked for a precursor of Mo, Ru or Hf, on a native oxide, or for any precursor on a layer.", "In r²SCAN+rVV10, 39 bound states moved by 0.02 eV on average (1% of the binding), and by 0.2 eV at most. The tops of 34 fastest reactions moved by 0.11 eV (11% of the barrier): four were lower by 0.1 to 0.5 eV, and three were higher, the worst by 0.8 and 1.2 eV. Once a slower reaction's top fell by 0.5 eV, which made it the fastest. Both searches share their potentials and their rules for sites, so they can miss the same path.", "Outside the rates, energies are electronic ones, extrapolated to no smearing, with no zero-point, thermal or entropy terms and no spin–orbit coupling. They hold for this slab and coverage, and the slab's size wasn't varied for this case.", "The face is one ideal slab, without steps, defects or impurities other than any that its description names, and it carries one such molecule in each cell.", "These are calculated steps on ideal slabs, and no forecast of whether or where a film grows, even where the methods agree. A rule that we built on such steps called 22 of 50 published cases of selective deposition rightly (44%), where always saying “no selectivity” gets 25."], "doubts": ["The alloy is one random arrangement, with each layer half Ge and every dimer Si–Ge, whereas Ge gathers at a real face."], "binding": {"value": {"quantity": "adsorption energy, which is negative where it binds. With its sign turned it's the barrier to desorption, if none lies in the way of adsorption", "eV": {"r²SCAN+rVV10": -0.2, "HSE06-D3(BJ)": -0.26, "optB88-vdW": -0.27, "rev-vdW-DF2": -0.19, "ωB97M-V": -0.23}, "agreement": "The slab's 5 methods with dispersion agree on the sign, and span 0.08 eV, or 40% of r²SCAN+rVV10's value."}, "relaxed_poses_above_the_lowest_in_r²SCAN+rVV10_eV": "0.00, 0.00, 0.00, 0.00, 0.01, 0.01, 0.01. These are the relaxations' own energies, before any search for a lower magnetic state.", "held_by": "no bond or hydrogen bond, going by distances", "shortest_distances_Å": {"its Si to the face's Cl": 3.62}, "states": {"the surface alone": {"bonded_neighbours_Å": {"Cl74": "Ge50 2.16"}, "loewdin_charges_e": {"Cl74": -0.22, "mean of all atoms": 0.04}, "gap_eV": {"r²SCAN+rVV10": 1.48, "HSE06-D3(BJ)": 1.89}, "band_edges_from_the_vacuum_eV": {"r²SCAN+rVV10": {"highest_filled": -6.31, "lowest_empty": -4.83}, "HSE06-D3(BJ)": {"highest_filled": -6.61, "lowest_empty": -4.71}}, "dipole_e_Å": -0.9}, "the free molecule": {"bonded_neighbours_Å": {"Si81": "H82 1.48, H84 1.48, H83 1.48, Cl85 2.05", "Cl85": "Si81 2.05"}, "loewdin_charges_e": {"Si81": 0.8, "Cl85": -0.26, "mean of all atoms": 0.06}, "homo_lumo_gap_eV": {"r²SCAN+rVV10": 7.31, "HSE06-D3(BJ)": 7.87}}, "the bound molecule": {"bonded_neighbours_Å": {"Cl74": "Ge50 2.16", "Si81": "H83 1.48, H82 1.48, H84 1.48, Cl85 2.06", "Cl85": "Si81 2.06"}, "loewdin_charges_e": {"Cl74": -0.21, "Si81": 0.78, "Cl85": -0.27, "mean of all atoms": 0.04}, "gap_eV": {"r²SCAN+rVV10": 1.48, "HSE06-D3(BJ)": 1.89}, "dipole_e_Å": -0.92}}, "vibrations": {"method": "r²SCAN+rVV10, harmonic, with imaginary wavenumbers written as negative", "moving_atoms": "H3ClSi", "zero_point_energy_less_the_reactants_eV": 0.02, "wavenumbers_per_cm": [2264, 2253, 2242, 953, 945, 939, 660, 657, 536, 133, 68, 48, 42, 24, 13]}, "positions_Å": "Ge50 8.81 7.78 15.08; Cl74 8.22 8.34 17.08; Si81 10.28 8.54 20.05; H82 9.37 7.37 20.05; H83 11.14 8.53 18.85; H84 11.10 8.55 21.28; Cl85 9.15 10.26 20.03"}, "reactions": [{"sort": "a swap of its H for the face's Cl", "equation": "Cl* + SiH₃Cl → H* + SiH₂Cl₂", "reacting_bonds": {"where_the_path's_search_began": "in place of a Cl atom bonded to one Si", "bonds_to_form": ["Si81–Cl79", "H83–Si55"], "bonds_to_break": ["Cl79–Si55", "Si81–H83"]}, "outcome": "One saddle was found on the path. DFT relaxed another start at this site to a minimum with the by-product still adsorbed, and that gives the products on the surface. No way to it was joined.", "clusters": "A value “on a cluster” is the slab's in ωB97M-V, plus the named method's less ωB97M-V's on H12Cl2GeSi4, which is cut from each structure around the reacting atoms, with H on its 9 cut bonds. A gas is its own cluster. Those runs are the DFT code's, all-electron and scalar-relativistic, with the functionals in x2c-TZVPPall with added diffuse functions, and with no counterpoise correction. CCSD(T) is on restricted Hartree–Fock orbitals, with a frozen core and frozen natural orbitals, in x2c-TZVPPall, and MP2 adds the step to x2c-QZVPPall with diffuse functions, without extrapolating. Whatever the cluster leaves out, such as most of a molecule's binding by dispersion, stays the hybrid's. As a test of the cut, the change from r²SCAN+rVV10 to ωB97M-V in the barrier differs by 0.07 eV between cluster and slab, or 5% of that value.", "values": [{"quantity": "barrier, from the bound molecule to the highest saddle", "eV": {"r²SCAN+rVV10": 1.4, "HSE06-D3(BJ)": 1.4, "optB88-vdW": 1.37, "rev-vdW-DF2": 1.33, "ωB97M-V": 1.55}, "agreement": "The slab's 5 methods with dispersion span 0.22 eV, or 16% of r²SCAN+rVV10's value."}, {"quantity": "energy of the highest saddle, from the reactants apart", "eV": {"r²SCAN+rVV10": 1.2, "CCSD(T) on a cluster": 1.38, "HSE06-D3(BJ)": 1.14, "optB88-vdW": 1.1, "rev-vdW-DF2": 1.15, "ωB97M-V": 1.32}, "agreement": "The slab's 5 methods with dispersion agree on the sign, and span 0.22 eV, or 18% of r²SCAN+rVV10's value."}, {"quantity": "reaction energy with all the products on the surface, from the reactants apart", "eV": {"r²SCAN+rVV10": -0.38, "HSE06-D3(BJ)": -0.42, "optB88-vdW": -0.41, "rev-vdW-DF2": -0.33, "ωB97M-V": -0.43}, "agreement": "The slab's 5 methods with dispersion agree on the sign, and span 0.10 eV, or 26% of r²SCAN+rVV10's value."}, {"quantity": "reaction energy with the by-product in the gas, from the reactants apart", "eV": {"r²SCAN+rVV10": -0.11, "CCSD(T) on a cluster": -0.12, "HSE06-D3(BJ)": -0.06, "optB88-vdW": -0.04, "rev-vdW-DF2": -0.08, "ωB97M-V": -0.11}, "agreement": "The slab's 5 methods with dispersion agree on the sign, and span 0.07 eV, or 64% of r²SCAN+rVV10's value."}, {"quantity": "desorption energy of the by-product, which includes the surface's relaxation afterwards, with no barrier searched for", "eV": {"r²SCAN+rVV10": 0.27, "HSE06-D3(BJ)": 0.36, "optB88-vdW": 0.36, "rev-vdW-DF2": 0.25, "ωB97M-V": 0.32}, "agreement": "The slab's 5 methods with dispersion agree on the sign, and span 0.11 eV, or 41% of r²SCAN+rVV10's value."}], "states": [{"state": "the path's start", "is": "a minimum", "energy_eV": -0.2, "lengths_Å": {"Si81–Cl79": 3.68, "H83–Si55": 4.75, "Cl79–Si55": 2.05, "Si81–H83": 1.48}, "bonded_neighbours_Å": {"Si55": "Cl79 2.05, Si47 2.34, Si48 2.36, Ge54 2.47", "Cl79": "Si55 2.05", "Si81": "H83 1.48, H82 1.48, H84 1.48, Cl85 2.06", "H83": "Si81 1.48"}, "loewdin_charges_e": {"Si55": 0.4, "Cl79": -0.17, "Si81": 0.78, "H83": -0.09, "mean of all atoms": 0.04}, "gap_eV": {"r²SCAN+rVV10": 1.48, "HSE06-D3(BJ)": 1.89}, "dipole_e_Å": -0.9}, {"state": "the saddle", "is": "a saddle", "energy_eV": 1.2, "lengths_Å": {"Si81–Cl79": 2.49, "H83–Si55": 1.63, "Cl79–Si55": 2.32, "Si81–H83": 1.7}, "angles_deg": {"Si55–Cl79–Si81": 78, "H83–Si81–Cl79": 71, "Cl79–Si55–H83": 77, "Si81–H83–Si55": 132}, "imaginary_wavenumber_per_cm": 249, "bonded_neighbours_Å": {"Si55": "H83 1.63, Cl79 2.32, Si48 2.35, Si47 2.36, Ge54 2.53", "Cl79": "Si55 2.32, Si81 2.49", "Si81": "H82 1.47, H84 1.48, H83 1.70, Cl85 2.05, Cl79 2.49", "H83": "Si55 1.63, Si81 1.70"}, "loewdin_charges_e": {"Si55": 0.38, "Cl79": -0.25, "Si81": 0.88, "H83": -0.12, "mean of all atoms": 0.04}, "gap_eV": {"r²SCAN+rVV10": 1.41, "HSE06-D3(BJ)": 1.83}, "dipole_e_Å": -0.76}, {"state": "the path's end", "is": "a minimum", "energy_eV": -0.15, "lengths_Å": {"Si81–Cl79": 2.07, "H83–Si55": 1.48, "Cl79–Si55": 3.45, "Si81–H83": 2.77}, "bonded_neighbours_Å": {"Si55": "H83 1.48, Si47 2.34, Si48 2.36, Ge54 2.44", "Cl79": "Si81 2.07", "Si81": "H82 1.47, H84 1.47, Cl85 2.03, Cl79 2.07", "H83": "Si55 1.48"}, "loewdin_charges_e": {"Si55": 0.2, "Cl79": -0.24, "Si81": 0.93, "H83": -0.05, "mean of all atoms": 0.04}, "gap_eV": {"r²SCAN+rVV10": 1.53, "HSE06-D3(BJ)": 1.94}, "dipole_e_Å": -0.75}, {"state": "the surface after the step", "is": "a minimum", "lengths_Å": {"H83–Si55": 1.49}, "bonded_neighbours_Å": {"Si55": "H83 1.49, Si47 2.35, Si48 2.36, Ge54 2.46", "H83": "Si55 1.49"}, "loewdin_charges_e": {"Si55": 0.19, "H83": -0.01, "mean of all atoms": 0.04}, "gap_eV": {"r²SCAN+rVV10": 1.52, "HSE06-D3(BJ)": 1.93}, "band_edges_from_the_vacuum_eV": {"r²SCAN+rVV10": {"highest_filled": -6.28, "lowest_empty": -4.76}, "HSE06-D3(BJ)": {"highest_filled": -6.56, "lowest_empty": -4.63}}, "dipole_e_Å": -0.87}, {"state": "the leaving gas", "is": "a molecule of SiH₂Cl₂", "lengths_Å": {"Si81–Cl79": 2.04}, "bonded_neighbours_Å": {"Cl79": "Si81 2.04", "Si81": "H84 1.47, H82 1.47, Cl79 2.04, Cl85 2.04"}, "loewdin_charges_e": {"Cl79": -0.24, "Si81": 0.97, "mean of all atoms": 0.07}, "homo_lumo_gap_eV": {"r²SCAN+rVV10": 7.38, "HSE06-D3(BJ)": 8.03}}, {"state": "the products together on the surface", "bonded_neighbours_Å": {"Si55": "H83 1.49, Si47 2.35, Si48 2.36, Ge54 2.47", "Cl79": "Si81 2.04", "Si81": "H82 1.47, H84 1.47, Cl79 2.04, Cl85 2.04", "H83": "Si55 1.49"}, "loewdin_charges_e": {"Si55": 0.18, "Cl79": -0.23, "Si81": 0.95, "H83": -0.02, "mean of all atoms": 0.04}, "gap_eV": {"r²SCAN+rVV10": 1.52, "HSE06-D3(BJ)": 1.93}, "dipole_e_Å": -0.93}], "vibrations_at_its_top": {"method": "r²SCAN+rVV10, harmonic, with imaginary wavenumbers written as negative", "moving_atoms": "H3Cl2Si2", "zero_point_energy_less_the_reactants_eV": 0.01, "wavenumbers_per_cm": [2291, 2227, 1652, 1243, 907, 819, 783, 620, 543, 407, 359, 326, 305, 220, 163, 118, 112, 74, 53, 32, -244]}, "positions_Å": {"the saddle": "Si47 -1.26 9.62 13.90; Si48 1.45 12.36 13.78; Ge54 2.21 8.89 15.04; Si55 0.46 10.70 15.12; Cl79 -1.06 12.07 16.21; Si81 0.34 11.25 18.10; H82 -0.50 10.05 18.26; H83 1.05 10.78 16.63; H84 1.73 11.12 18.59; Cl85 -0.34 12.82 19.23", "the surface after the step": "Si47 -1.28 9.64 13.90; Si48 1.43 12.35 13.81; Ge54 2.24 8.89 15.09; Si55 0.49 10.62 15.10; H83 0.16 11.01 16.50"}}, {"sort": "scission of its Si–Cl bond", "equation": "SiH₃Cl → SiH₃* + Cl*, opening one of the face's Si–Ge bonds", "reacting_bonds": {"where_the_path's_search_began": "with the molecule's Si brought to a Ge atom bonded to one Cl and three Si, and its Cl to a Si atom bonded to one Cl and three Ge, across the bond between those", "bonds_to_form": ["Si81–Ge50", "Cl85–Si53"], "bonds_to_break": ["Si81–Cl85", "Ge50–Si53"]}, "outcome": "One saddle was found on the path. Another proposed path has a saddle 0.23 eV lower in r²SCAN+rVV10, but was passed over, as its product was poorer or its other stages higher or not found.", "values": [{"quantity": "barrier, from the bound molecule to the highest saddle", "eV": {"r²SCAN+rVV10": 2.38, "HSE06-D3(BJ)": 2.33, "optB88-vdW": 2.23, "rev-vdW-DF2": 2.2, "ωB97M-V": 2.34}, "agreement": "The slab's 5 methods with dispersion span 0.18 eV, or 8% of r²SCAN+rVV10's value."}, {"quantity": "energy of the highest saddle, from the reactants apart", "eV": {"r²SCAN+rVV10": 2.18, "HSE06-D3(BJ)": 2.07, "optB88-vdW": 1.96, "rev-vdW-DF2": 2.01, "ωB97M-V": 2.11}, "agreement": "The slab's 5 methods with dispersion agree on the sign, and span 0.22 eV, or 10% of r²SCAN+rVV10's value."}, {"quantity": "reaction energy with all the products on the surface, from the reactants apart", "eV": {"r²SCAN+rVV10": 1.09, "HSE06-D3(BJ)": 0.98, "optB88-vdW": 0.92, "rev-vdW-DF2": 1.01, "ωB97M-V": 0.9}, "agreement": "The slab's 5 methods with dispersion agree on the sign, and span 0.19 eV, or 17% of r²SCAN+rVV10's value."}], "states": [{"state": "the saddle", "is": "a saddle", "energy_eV": 2.18, "lengths_Å": {"Si81–Ge50": 2.68, "Cl85–Si53": 2.21, "Si81–Cl85": 2.33, "Ge50–Si53": 3.41}, "angles_deg": {"Cl85–Si81–Ge50": 85, "Si53–Ge50–Si81": 81, "Si81–Cl85–Si53": 123, "Ge50–Si53–Cl85": 71}, "imaginary_wavenumber_per_cm": 161, "bonded_neighbours_Å": {"Ge50": "Cl74 2.23, Si42 2.41, Si47 2.42, Si81 2.68", "Si53": "Cl77 2.05, Cl85 2.21, Ge46 2.37, Ge45 2.40", "Si81": "H84 1.47, H83 1.48, H82 1.49, Cl85 2.33, Ge50 2.68", "Cl85": "Si53 2.21, Si81 2.33"}, "loewdin_charges_e": {"Ge50": 0.04, "Si53": 0.61, "Si81": 0.62, "Cl85": -0.06, "mean of all atoms": 0.04}, "gap_eV": {"r²SCAN+rVV10": 1.49, "HSE06-D3(BJ)": 1.9}, "dipole_e_Å": -0.63}, {"state": "the path's end", "is": "a minimum", "energy_eV": 1.09, "lengths_Å": {"Si81–Ge50": 2.4, "Cl85–Si53": 2.07, "Si81–Cl85": 3.05, "Ge50–Si53": 4.03}, "bonded_neighbours_Å": {"Ge50": "Cl74 2.30, Si81 2.40, Si42 2.42, Si47 2.47", "Si53": "Cl77 2.04, Cl85 2.07, Ge45 2.37, Ge46 2.38", "Si81": "H82 1.48, H84 1.48, H83 1.48, Ge50 2.40", "Cl85": "Si53 2.07"}, "loewdin_charges_e": {"Ge50": 0.21, "Si53": 0.68, "Si81": 0.49, "Cl85": -0.17, "mean of all atoms": 0.04}, "gap_eV": {"r²SCAN+rVV10": 1.51, "HSE06-D3(BJ)": 1.92}, "dipole_e_Å": -0.68}]}], "rates": {"about": "Rates are by transition-state theory, from each named method's energies on r²SCAN+rVV10's structures, with a value for each temperature. The spread is the range of the methods' logarithms. rev-vdW-DF2 and optB88-vdW are close kin, so their agreement shows little. Gases are ideal, with their translation, rigid rotation, symmetry number and spin. Calculated vibrations are r²SCAN+rVV10's harmonic ones, of the whole molecule and of the surface's light atoms that it engages. A small imaginary one counts as real, and any under 50 cm⁻¹ is raised to that. Estimated vibrations come from a rule of ours, which turns a gas's rigid motions into soft vibrations and is fitted to calculated ones, so their prefactors are only typical ones. On 919 calculated states, most of them outside that fit, it misses the free energy's thermal part by 12% on average (about 13-fold in a rate at 280 °C), and by far more with bulky ligands, so it's shifted to match a like calculated state where there is one. Every site is taken to cover 0.2 nm², to match the calculated one, to ignore its neighbours and to trap each molecule that strikes it while it's empty. Desorption follows from that by detailed balance. “At once” marks a constant over kT/h, about 10¹³ s⁻¹, where this theory fails and no spread is given. A reaction's rate is how fast an unreacted site is converted for good, if that were its only reaction. A product can fall back until its by-product leaves, or until a further step uses it up, which is assumed to take a second. Only the time that a site spends unreacted is counted, so a rate can exceed that step's. The rate includes the wait for a molecule, so it can't exceed the collisions, and methods that all reach that limit may still differ on the barrier. Tunnelling, other conformers and a weakly bound molecule's free gliding are left out, so the spread isn't the whole error. These are single steps on an ideal face, and not rates of growth.", "celsius": [150, 250, 350, 450], "gas_pressure_Pa": 10, "log10_collisions_with_a_site_per_second": [4.5, 4.5, 4.4, 4.4], "the_whole_molecule": {"vibrations": "calculated", "entropy_of_adsorption_J_per_mol_K_at_250_C_and_1_bar": -124, "desorption": {"log10_rate_constant_per_second": {"r²SCAN+rVV10": ["at once", "at once", "at once", "at once"], "rev-vdW-DF2": ["at once", "at once", "at once", "at once"], "optB88-vdW": [12.8, "at once", "at once", "at once"], "HSE06-D3(BJ)": [12.9, "at once", "at once", "at once"], "ωB97M-V": ["at once", "at once", "at once", "at once"]}}, "log10_share_of_sites_taken_if_it_did_not_react": {"r²SCAN+rVV10": [-9.2, -9.4, -9.6, -9.7], "rev-vdW-DF2": [-9.3, -9.5, -9.7, -9.8], "optB88-vdW": [-8.3, -8.7, -9.0, -9.2], "HSE06-D3(BJ)": [-8.4, -8.8, -9.1, -9.3], "ωB97M-V": [-8.8, -9.1, -9.3, -9.5], "spread": [1.0, 0.8, 0.7, 0.6]}}, "reactions": [{"equation": "Cl* + SiH₃Cl → H* + SiH₂Cl₂", "vibrations": "calculated", "over_its_transition_state_from_the_bound_molecule": {"log10_prefactor_per_second_at_250_C": 11.0, "arrhenius_activation_energy_eV_at_250_C": {"r²SCAN+rVV10": 1.38, "rev-vdW-DF2": 1.31, "optB88-vdW": 1.35, "HSE06-D3(BJ)": 1.38, "ωB97M-V": 1.52}, "log10_rate_constant_per_second": {"r²SCAN+rVV10": [-5.4, -2.3, -0.2, 1.4], "rev-vdW-DF2": [-4.6, -1.6, 0.4, 1.9], "optB88-vdW": [-5.1, -2.0, 0.1, 1.6], "HSE06-D3(BJ)": [-5.5, -2.3, -0.2, 1.4], "ωB97M-V": [-7.2, -3.7, -1.4, 0.4], "spread": [2.6, 2.1, 1.8, 1.5]}}, "log10_reverse_rate_constant_per_second": {"r²SCAN+rVV10": [-6.7, -3.1, -0.7, 1.0], "rev-vdW-DF2": [-5.5, -2.1, 0.1, 1.7], "optB88-vdW": [-5.8, -2.4, -0.1, 1.5], "HSE06-D3(BJ)": [-6.5, -2.9, -0.6, 1.2], "ωB97M-V": [-8.7, -4.7, -2.1, -0.1], "spread": [3.2, 2.6, 2.2, 1.8]}, "desorption_of_its_by_product": {"log10_rate_constant_per_second": {"r²SCAN+rVV10": ["at once", "at once", "at once", "at once"], "rev-vdW-DF2": ["at once", "at once", "at once", "at once"], "optB88-vdW": [12.7, "at once", "at once", "at once"], "HSE06-D3(BJ)": [12.8, "at once", "at once", "at once"], "ωB97M-V": ["at once", "at once", "at once", "at once"]}}, "log10_chance_that_a_colliding_molecule_reacts_before_it_leaves": {"r²SCAN+rVV10": [-19.1, -16.2, -14.2, -12.7], "rev-vdW-DF2": [-18.4, -15.6, -13.7, -12.3], "optB88-vdW": [-17.8, -15.2, -13.3, -12.0], "HSE06-D3(BJ)": [-18.4, -15.6, -13.7, -12.3], "ωB97M-V": [-20.4, -17.3, -15.1, -13.5], "spread": [2.6, 2.1, 1.8, 1.5]}, "log10_rate_per_site_per_second_if_it_were_the_only_reaction": {"r²SCAN+rVV10": [-14.6, -11.7, -9.7, -8.3], "rev-vdW-DF2": [-13.9, -11.2, -9.3, -7.9], "optB88-vdW": [-13.4, -10.7, -8.9, -7.6], "HSE06-D3(BJ)": [-13.9, -11.2, -9.3, -7.9], "ωB97M-V": [-15.9, -12.8, -10.7, -9.1], "spread": [2.5, 2.1, 1.8, 1.5]}}, {"equation": "SiH₃Cl → SiH₃* + Cl*, opening one of the face's Si–Ge bonds", "note": "By r²SCAN+rVV10 at 250 °C its product mostly falls back, so its rate rests on the assumed further step, and would be higher if that is quicker.", "vibrations": "calculated and estimated", "over_its_transition_state_from_the_bound_molecule": {"log10_prefactor_per_second_at_250_C": 11.0, "log10_rate_constant_per_second": {"r²SCAN+rVV10": [-17.7, -12.2, -8.5, -5.8], "rev-vdW-DF2": [-15.6, -10.5, -7.1, -4.6], "optB88-vdW": [-16.0, -10.8, -7.3, -4.8], "HSE06-D3(BJ)": [-17.2, -11.8, -8.1, -5.5], "ωB97M-V": [-17.3, -11.9, -8.2, -5.5], "spread": [2.1, 1.7, 1.4, 1.2]}}, "log10_rate_per_site_per_second_if_it_were_the_only_reaction": {"r²SCAN+rVV10": [-27.1, -24.2, -22.4, -21.1], "rev-vdW-DF2": [-26.0, -23.5, -21.8, -20.5], "optB88-vdW": [-24.9, -22.6, -21.0, -19.9], "HSE06-D3(BJ)": [-25.9, -23.1, -21.5, -20.3], "ωB97M-V": [-26.0, -22.4, -20.9, -19.8], "spread": [2.2, 1.8, 1.5, 1.3]}}]}, "run_times": ["placing of the adsorbate's starts, by geometry alone: 3 s on 4 vCPUs (AMD EPYC).", "relaxations with a learned potential, and not DFT, 2 runs (85 atoms): 1 to 13 s each on one shared H100.", "anneals by molecular dynamics, and relaxations with a learned potential, and not DFT, 3 runs (80 to 85 atoms): 15 to 53 s each on one shared H100.", "search for poses with the learned potential PET-MAD-S 1.6.0 and D3 (85 atoms): 906 s on 16 vCPUs (AMD EPYC).", "r²SCAN+rVV10 relaxation, with the learned potential PET-MAD choosing the steps, 13 runs (80 to 85 atoms): 42 to 317 s each on 16 vCPUs (AMD EPYC, Intel Xeon).", "r²SCAN+rVV10 single point, with a search for lower electronic states, 13 runs (80 to 85 atoms): 79 to 366 s each on 16 vCPUs (AMD EPYC, Intel Xeon).", "r²SCAN+rVV10 relaxation of a molecule in the DFT code, with the learned potential PET-MAD choosing the steps, 2 runs (5 atoms): 21 to 52 s each on 8 vCPUs (AMD EPYC, Intel Xeon).", "r²SCAN+rVV10 single point of a molecule in the DFT code, with a search for lower electronic states, 2 runs (5 atoms): 24 to 47 s each on 8 vCPUs (AMD EPYC, Intel Xeon).", "search for the step's paths with the learned potential PET-MAD and D3(BJ), 2 runs (85 atoms): 1,853 to 3,219 s each on 16 vCPUs (AMD EPYC, Intel Xeon).", "first guesses at the step's saddles with the learned potential PET-MAD and D3(BJ), 2 runs (85 atoms): 145 to 228 s each on 16 vCPUs (AMD EPYC, Intel Xeon).", "searches for saddles and their ends with a learned potential, and not DFT, 6 runs (85 atoms): 6 to 175 s each on one shared H100.", "turning groups about their bonds, with no energies, 2 runs: 2 s each on 4 vCPUs (AMD EPYC).", "checks of the proposed structures with the learned potential PET-MAD and D3(BJ), 2 runs (85 atoms): 87 to 174 s each on 8 vCPUs (AMD EPYC).", "r²SCAN+rVV10 search for saddles and their ends in the DFT code, with the learned potential PET-MAD choosing the steps, 2 runs (85 atoms): 1,194 to 1,388 s each on 32 vCPUs (AMD EPYC, Intel Xeon).", "rev-vdW-DF2 single point of a molecule in the DFT code, with a search for lower electronic states, 2 runs (5 atoms): 33 to 67 s each on 8 vCPUs (Intel Xeon).", "optB88-vdW single point of a molecule in the DFT code, with a search for lower electronic states, 2 runs (5 atoms): 24 to 33 s each on 8 vCPUs (Intel Xeon).", "HSE06-D3(BJ) single point of a molecule in the DFT code, with a search for lower electronic states, 2 runs (5 atoms): 35 to 79 s each on 8 vCPUs (Intel Xeon).", "ωB97M-V single point of a molecule in the DFT code, with a search for lower electronic states, 2 runs (5 atoms): 74 to 185 s each on 8 vCPUs (Intel Xeon).", "rev-vdW-DF2 single point, with a search for lower electronic states, 3 runs (80 to 85 atoms): 57 to 271 s each on 16 vCPUs (AMD EPYC, Intel Xeon).", "optB88-vdW single point, with a search for lower electronic states, 3 runs (80 to 85 atoms): 64 to 115 s each on 16 vCPUs (AMD EPYC, Intel Xeon).", "HSE06-D3(BJ) single point, with a search for lower electronic states, 3 runs (80 to 85 atoms): 371 to 1,582 s each on 16 vCPUs (AMD EPYC, Intel Xeon).", "ωB97M-V single point, with a search for lower electronic states, 3 runs (80 to 85 atoms): 1,772 to 5,263 s each on 16 vCPUs (AMD EPYC, Intel Xeon).", "rev-vdW-DF2 single points on 4 structures in the DFT code, with a search for lower electronic states (85 atoms): 349 s on 16 vCPUs (AMD EPYC).", "optB88-vdW single points on 4 structures in the DFT code, with a search for lower electronic states (85 atoms): 399 s on 16 vCPUs (Intel Xeon).", "HSE06-D3(BJ) single points on 4 structures in the DFT code, with a search for lower electronic states (85 atoms): 1,925 s on 16 vCPUs (AMD EPYC).", "ωB97M-V single points on 4 structures in the DFT code, with a search for lower electronic states (85 atoms): 22,220 s on 16 vCPUs (Intel Xeon).", "rev-vdW-DF2 single points on 3 structures in the DFT code, with a search for lower electronic states (85 atoms): 171 s on 16 vCPUs (AMD EPYC).", "optB88-vdW single points on 3 structures in the DFT code, with a search for lower electronic states (85 atoms): 160 s on 16 vCPUs (AMD EPYC).", "HSE06-D3(BJ) single points on 3 structures in the DFT code, with a search for lower electronic states (85 atoms): 1,229 s on 16 vCPUs (AMD EPYC).", "ωB97M-V single points on 3 structures in the DFT code, with a search for lower electronic states (85 atoms): 9,027 s on 16 vCPUs (Intel Xeon).", "r²SCAN+rVV10 force constants by finite differences in the DFT code, 6 runs (80 to 85 atoms): 277 to 2,611 s each on 16 vCPUs (AMD EPYC, Intel Xeon).", "r²SCAN+rVV10 force constants by finite differences in the DFT code, 2 runs (5 atoms): 81 to 414 s each on 8 vCPUs (AMD EPYC, Intel Xeon).", "single points of a molecule or a capped cluster in HSE06-D3(BJ), ωB97M-V, r²SCAN+rVV10, in a triple-zeta basis, in the DFT code, 7 runs (5 to 19 atoms): 9 to 94 s each on 8 vCPUs (Intel Xeon).", "CCSD(T) of a molecule or a capped cluster in a triple-zeta basis, with MP2 in a quadruple-zeta one, in the DFT code, 4 runs (14 to 19 atoms): 31 to 125 s each on 16 vCPUs (AMD EPYC, Intel Xeon).", "CCSD(T) of a molecule or a capped cluster in a triple-zeta basis, with MP2 in a quadruple-zeta one, in the DFT code, 3 runs (5 to 14 atoms): 14 to 215 s each on 8 vCPUs (Intel Xeon)."]}